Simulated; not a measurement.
{"formula": "TiIrZn2", "space_group": "P2_1/m", "property": "Mössbauer parameters", "of": {"nucleus": "193Ir"}, "method": {"name": "r²SCAN", "program": "dft", "known_error": "These runs use's own PAW data, which differ from the ground state's."}, "notes": ["Spin–orbit coupling is left out, which can move the gradients at and beside Ir. In our tests it moved some heavy elements' by next to nothing, and Bi's in Bi₂Se₃ by over half."], "values": {"sites": {"Ir": {"isomer_shift_mm_per_s": 0.98, "quadrupole_splitting_mm_per_s": -1.56, "Vzz_1e21_V_per_m2": -10.0, "asymmetry": 0.24, "Vzz_axis": "at 39° to its shortest bond (to Ti)"}}}, "structure": {"cell": {"a": 5.335, "b": 4.253, "c": 5.425, "beta": 111.27}, "sites": [["Ti", "2e", 0.1296, 0.25, 0.3646], ["Ir", "2e", 0.6479, 0.25, 0.3754], ["Zn", "2e", 0.1984, 0.25, 0.8806], ["Zn", "2e", 0.6788, 0.25, 0.8644]], "relaxed_in": "r²SCAN", "starting_structure": "a calculated one from the Alexandria database"}, "ground_state": {"method": "r²SCAN", "program": "dft", "energy_above_hull_meV_per_atom": 40, "magnetic_order": "none"}, "notes_on_the_results": {"notes": ["The parameters are for atoms at rest. Velocities are for the γ ray of 73 keV. The splitting has the sign of eQVzz, for the ground level's tabulated quadrupole moment Q of +751 mb (Stone, IAEA, INDC(NDS)-0833, 2021).", "By Löwdin's projections in the DFT code, Ir's d orbitals hold 8.22 electrons, and dxy + dx²−y² − (dxz + dyz)/2 − dz² is 0.00, with z along the axis of Vzz. These counts move charge from anions to cations, so they compare only between sites with like neighbours, and to about 0.03 electron. A positive imbalance makes Vzz more positive, but uneven p orbitals, which aren't counted, often outweigh it.", "The isomer shift is against Ir metal, from the density at the nucleus by a straight line that is fitted to the measured shifts of 7 sites. So few sites make the known error itself unsure, and five of them are complex ions, which we calculated in salts of our own choice.", "The remaining notes are on the crystal's structure and ground state.", "Another structure of this formula, one from Alexandria in space group Pmmn, lies 35 meV per atom below the crystal."]}, "run_times": {"this_property": ["r²SCAN single point with electric field gradients (8 atoms, 3,600 k-points): 2.5 min on 16 vCPUs (Intel Xeon).", "r²SCAN single point with electric field gradients on a coarser k-mesh as a check (8 atoms, 1,680 k-points): 1.7 min on 4 vCPUs (Intel Xeon).", "r²SCAN single point (8 atoms, 756 k-points): 26 s on 16 vCPUs (Intel Xeon).", "Together these used 54 vCPU-minutes."]}}